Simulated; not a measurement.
{"material": "amorphous SiO₂/largely crystalline HfO₂ with an oxide layer of 50% Li and 50% Sn, at 3.6×10¹⁴ cations/cm²", "family": "thinner and thicker dipole layers between amorphous silica and largely crystalline hafnia", "design": {"dopant": "Sn", "codopant": "Li", "share": 50, "cations": 4}, "added_cations_1e14_per_cm2": {"Li": 1.81, "Sn": 1.81}, "method": "Learned potentials made this structure. NEP89 quenched the two films, and PET-MAD relaxed them, and then, with every mass set to 25 u, melted the middle of the stack at 5000 K, held it at 3200 K for 4.5 ps, cooled it to 1400 K in 9 ps and then to 100 K, and relaxed it. r²SCAN at 500 eV (PAW, Γ point, dipole correction) then relaxed it for up to 12 steps, towards 0.12 eV/Å. Atoms tagged 0 stayed where the potentials put them, and those tagged 2 moved as one body. The undoped stacks' and crystalline oxides' values were calculated beforehand in the DFT code, with the same PAW files. A threshold shift is the vacuum step of a blank, which is the same stack with a layer of HfO₂, less this stack's. The blank's layer has as many cations as this one. What HSE06 adds to the blank is taken from a blank with eight. No cell was tested for whether bonds still join the silica to the hafnia.", "check_against_measurements": "At this dose the method failed its check. With La, Al and Y, mean shifts from the blank were 0.165 V off, where predicting no shift gives 0.166, though the three came out in the measured order. From the stack with no layer, which wasn't the check's zero, they were 0.05 V off. The measured values were interpolated or scaled from other doses, and the other elements and quantities are unchecked at this one. No measured shift was compared for Li. No measured shift was compared for Sn.", "limits": "There is no silicon channel, gate metal or fixed charge, and the layer was put at the interface by hand. The potentials have no explicit long-range electrostatics. PET-MAD's energies favour large dipoles more than r²SCAN's do, so it probably exaggerates differences between layers. The slab's free faces can set its gap. The melt's height is fixed by an assumed volume for each oxide, which the added thickness mostly repeats.", "note": "This is one small glass. Its step scatters from glass to glass by 0.6 to 1.2 V, depending on the layer, so only the mean of many is a prediction. A state's shares are as the DFT code divides it among the atoms, and another division would give other shares.", "zero_of_the_shifts": "The blank only adds HfO₂ to HfO₂, which should shift nothing, yet its vacuum step lies 0.21 ± 0.05 V from that of the stack with no layer, for an unknown cause. So the zero of these shifts is unsure by about that much, and those from the blank were mostly more negative than the measured ones.", "threshold_shift_of_all_cells_V": {"mean": -0.306, "standard_error": 0.077, "cells": 124, "mean_from_the_stack_with_no_layer": -0.094}, "r2SCAN": {"vacuum_step_hafnia_less_silica_eV": -2.058, "slab_gap_eV": 3.333, "highest_filled_state_shares": {"O": 0.92, "Si": 0.04, "Hf": 0.0, "Sn": 0.0, "Li": 0.03}, "lowest_empty_state_shares": {"O": 0.52, "Si": 0.01, "Hf": 0.23, "Sn": 0.23, "Li": 0.0}, "threshold_shift_V": 0.786, "largest_force_left_eV_per_angstrom": 0.086, "dopants": {"Li": {"effective_coordination_number": 2.79, "oxygen_bond_angstrom": 2.012, "share_of_its_oxygens_on_Si": 1.0, "share_of_its_oxygens_on_Hf": 0.4}, "Sn": {"effective_coordination_number": 5.88, "oxygen_bond_angstrom": 2.083, "share_of_its_oxygens_on_Si": 0.17, "share_of_its_oxygens_on_Hf": 0.92}}, "Si_O_Si_bridges": 42, "oxygens_on_one_Si": 12, "O_O_bonds": 0}, "structure_from_the_learned_potentials": {"cell_angstrom": [10.5, 10.5, 28.0], "elements": "O Si O O O Si Si Si Si O O Si O O O O Si O O O O O O Si O Si O O O O O Si O O O O Si O O Si O O Si O Si Si O O O Si Si Si Si O Si Si O Si O O O Si Si O O O O O O O O O O Hf O O O Hf Hf Hf O O O Hf O O O O Hf Hf Hf Hf O Hf Hf O O O O O Hf Hf O O O Hf Hf Hf O O O O O O O Hf O O O O O O O Hf O O Hf Hf Hf O O Hf O O O O Hf O O O O O O Hf Sn Li O O O Sn O O Li", "tags": "100111011111110000011000110101110111101010111000010100011101000001110001222211122121211111112122112221212221222211121112211212122111221122112212111111111", "positions_angstrom": [[5.396, 8.769, 9.696], [4.524, 10.298, 6.101], [1.972, 4.996, 6.647], [3.51, 10.455, 10.28], [2.134, 5.591, 10.744], [6.698, 0.955, 15.504], [3.104, 3.962, 7.218], [1.425, 5.604, 12.2], [8.977, 5.614, 11.76], [10.019, 9.012, 12.769], [10.439, 4.923, 12.062], [0.922, 8.575, 12.087], [4.268, 0.086, 12.974], [7.357, 2.359, 10.192], [4.598, 0.019, 7.739], [3.506, 0.895, 5.438], [0.924, 6.164, 7.112], [7.426, 4.479, 6.494], [9.435, 8.549, 8.811], [2.436, 4.853, 13.209], [6.337, 7.484, 11.972], [1.912, 10.171, 7.043], [0.801, 6.593, 8.682], [9.848, 1.529, 6.446], [1.292, 7.132, 12.704], [8.99, 1.526, 13.861], [3.828, 8.836, 5.877], [5.526, 10.355, 15.446], [4.62, 3.964, 6.55], [3.695, 2.705, 13.679], [4.675, 6.262, 10.235], [10.366, 7.523, 9.623], [3.237, 8.404, 8.396], [7.017, 10.483, 11.691], [3.884, 8.288, 11.728], [5.153, 4.977, 13.5], [3.436, 9.845, 11.811], [7.57, 10.186, 7.695], [8.926, 1.777, 12.264], [2.565, 8.672, 6.921], [1.086, 8.867, 15.037], [9.697, 3.078, 6.852], [7.96, 1.097, 11.088], [9.338, 6.796, 10.664], [5.132, 7.67, 10.884], [2.15, 1.126, 6.321], [9.974, 0.565, 7.759], [9.91, 5.659, 6.729], [6.497, 2.114, 7.082], [3.571, 5.073, 10.195], [7.138, 0.727, 6.511], [10.188, 9.382, 14.398], [8.919, 4.444, 7.2], [8.658, 4.427, 8.819], [4.135, 9.626, 9.024], [7.401, 3.92, 9.736], [7.728, 4.753, 11.104], [3.878, 4.124, 12.935], [6.092, 4.233, 8.697], [0.857, 8.454, 10.484], [2.488, 2.455, 7.217], [8.942, 10.105, 8.577], [6.124, 3.7, 7.153], [1.508, 7.546, 6.438], [8.492, 1.073, 5.666], [8.381, 6.16, 13.147], [8.908, 0.254, 10.046], [1.922, 9.817, 12.366], [3.309, 4.565, 8.683], [6.03, 0.002, 5.565], [0.724, 1.404, 5.588], [4.059, 3.965, 11.303], [3.5, 2.802, 20.744], [5.25, 3.919, 21.025], [0.003, 5.329, 20.543], [5.243, 5.29, 22.494], [1.71, 6.673, 18.575], [8.9, 3.042, 16.818], [5.104, 3.019, 17.24], [7.002, 1.336, 22.135], [7.0, 0.079, 20.553], [10.294, 1.666, 17.315], [1.749, 0.04, 22.507], [6.486, 6.403, 13.757], [6.997, 8.053, 20.736], [5.233, 1.358, 18.307], [1.807, 9.352, 18.781], [1.867, 1.38, 18.737], [1.624, 8.068, 16.88], [3.485, 0.137, 18.363], [10.499, 5.559, 18.354], [4.004, 1.094, 14.701], [3.488, 5.33, 20.544], [1.665, 2.838, 17.391], [8.753, 3.918, 21.028], [8.746, 5.292, 22.495], [5.337, 6.643, 18.143], [5.227, 4.23, 18.885], [8.755, 0.04, 22.505], [5.25, 0.041, 22.508], [5.247, 9.171, 21.035], [3.465, 5.648, 18.342], [3.497, 0.078, 20.551], [3.392, 4.071, 17.006], [0.002, 2.803, 20.746], [3.493, 6.581, 22.129], [1.75, 3.92, 21.032], [0.095, 0.065, 18.492], [0.002, 0.08, 20.547], [10.496, 8.054, 20.739], [5.254, 2.483, 22.555], [1.742, 7.733, 22.558], [8.812, 4.118, 18.754], [5.133, 9.402, 18.934], [7.569, 1.157, 16.872], [3.501, 1.333, 22.135], [6.948, 3.826, 17.007], [8.719, 6.718, 18.508], [6.961, 8.825, 17.189], [1.753, 2.482, 22.562], [5.248, 7.73, 22.557], [0.048, 6.713, 16.636], [7.408, 6.279, 16.233], [6.995, 6.583, 22.124], [3.164, 1.563, 16.516], [6.993, 5.329, 20.539], [6.85, 10.398, 18.448], [8.748, 9.171, 21.031], [0.002, 1.332, 22.135], [8.959, 2.812, 14.842], [3.322, 6.85, 16.643], [7.066, 5.49, 18.24], [7.004, 2.804, 20.741], [8.743, 7.733, 22.556], [8.71, 9.921, 19.0], [1.706, 4.143, 18.911], [1.746, 9.171, 21.032], [3.495, 8.054, 20.745], [5.658, 2.244, 15.353], [0.135, 4.115, 16.835], [1.747, 5.291, 22.505], [8.751, 2.483, 22.562], [10.278, 9.115, 17.237], [10.496, 6.585, 22.129], [8.741, 7.764, 16.684], [8.032, 8.805, 11.685], [3.488, 9.364, 16.776], [10.167, 0.53, 14.376], [5.535, 7.771, 14.737], [5.081, 8.041, 16.627], [7.577, 0.735, 14.199], [8.82, 8.725, 14.961], [6.13, 9.912, 13.192]]}, "structure_after_r2SCAN": {"cell_angstrom": [10.5, 10.5, 28.0], "elements": "O Si O O O Si Si Si Si O O Si O O O O Si O O O O O O Si O Si O O O O O Si O O O O Si O O Si O O Si O Si Si O O O Si Si Si Si O Si Si O Si O O O Si Si O O O O O O O O O O Hf O O O Hf Hf Hf O O O Hf O O O O Hf Hf Hf Hf O Hf Hf O O O O O Hf Hf O O O Hf Hf Hf O O O O O O O Hf O O O O O O O Hf O O Hf Hf Hf O O Hf O O O O Hf O O O O O O Hf Sn Li O O O Sn O O Li", "tags": "100111011111110000011000110101110111101010111000010100011101000001110001222211122121211111112122112221212221222211121112211212122111221122112212111111111", "positions_angstrom": [[5.377, 8.782, 9.71], [4.524, 10.298, 6.101], [1.972, 4.996, 6.647], [3.485, 10.496, 10.239], [2.007, 5.646, 10.762], [6.394, 1.399, 15.281], [3.104, 3.962, 7.218], [1.283, 5.726, 12.217], [8.862, 5.656, 11.775], [9.846, 9.263, 12.506], [10.323, 4.985, 12.137], [0.8, 8.701, 12.022], [4.152, 0.188, 12.946], [7.254, 2.344, 10.018], [4.598, 0.019, 7.739], [3.506, 0.895, 5.438], [0.924, 6.164, 7.112], [7.426, 4.479, 6.494], [9.435, 8.549, 8.811], [2.321, 5.078, 13.266], [6.236, 7.519, 11.959], [1.912, 10.171, 7.043], [0.801, 6.593, 8.682], [9.848, 1.529, 6.446], [1.07, 7.262, 12.7], [8.691, 1.876, 13.634], [3.828, 8.836, 5.877], [5.335, 10.685, 15.43], [4.62, 3.964, 6.55], [3.295, 2.784, 13.573], [4.548, 6.315, 10.23], [10.347, 7.509, 9.617], [3.237, 8.404, 8.396], [6.906, 10.55, 11.607], [3.787, 8.357, 11.714], [4.975, 5.049, 13.613], [3.353, 9.917, 11.768], [7.57, 10.186, 7.695], [8.755, 1.987, 12.046], [2.565, 8.672, 6.921], [0.735, 9.236, 14.746], [9.697, 3.078, 6.852], [7.843, 1.137, 10.954], [9.294, 6.806, 10.658], [5.036, 7.701, 10.891], [2.15, 1.126, 6.321], [9.974, 0.565, 7.759], [9.91, 5.659, 6.729], [6.497, 2.114, 7.082], [3.449, 5.126, 10.198], [7.138, 0.727, 6.511], [9.844, 9.724, 14.096], [8.919, 4.444, 7.2], [8.658, 4.427, 8.819], [4.135, 9.626, 9.024], [7.382, 3.928, 9.702], [7.681, 4.728, 11.088], [3.694, 4.235, 12.965], [6.092, 4.233, 8.697], [0.856, 8.459, 10.437], [2.488, 2.455, 7.217], [8.942, 10.105, 8.577], [6.124, 3.7, 7.153], [1.508, 7.546, 6.438], [8.492, 1.073, 5.666], [8.189, 6.206, 13.128], [8.861, 0.247, 10.038], [1.826, 9.925, 12.292], [3.309, 4.565, 8.683], [6.03, 0.002, 5.565], [0.724, 1.404, 5.588], [3.924, 4.06, 11.348], [3.055, 3.362, 20.389], [4.805, 4.478, 20.67], [-0.442, 5.889, 20.188], [4.799, 5.849, 22.139], [1.299, 7.194, 18.266], [8.488, 3.606, 16.455], [4.627, 3.525, 16.869], [6.558, 1.896, 21.78], [6.556, 0.639, 20.198], [9.88, 2.253, 16.996], [1.304, 0.599, 22.152], [6.314, 6.538, 13.81], [6.553, 8.613, 20.381], [4.846, 1.902, 18.012], [1.403, 9.914, 18.396], [1.417, 1.941, 18.413], [1.202, 8.608, 16.612], [3.05, 0.748, 18.008], [10.087, 6.083, 18.033], [3.639, 1.184, 14.622], [3.044, 5.889, 20.188], [1.237, 3.405, 17.053], [8.309, 4.477, 20.673], [8.302, 5.852, 22.14], [4.981, 7.136, 17.774], [4.782, 4.745, 18.537], [8.311, 0.6, 22.15], [4.806, 0.6, 22.153], [4.803, 9.73, 20.68], [3.083, 6.202, 18.01], [3.052, 0.638, 20.196], [2.955, 4.681, 16.664], [-0.442, 3.362, 20.391], [3.049, 7.14, 21.774], [1.306, 4.48, 20.677], [-0.346, 0.636, 18.134], [-0.443, 0.64, 20.192], [10.052, 8.614, 20.384], [4.809, 3.042, 22.2], [1.298, 8.293, 22.203], [8.374, 4.626, 18.424], [4.658, 9.904, 18.506], [7.266, 1.673, 16.624], [3.057, 1.893, 21.78], [6.493, 4.288, 16.658], [8.301, 7.214, 18.204], [6.647, 9.222, 17.0], [1.308, 3.042, 22.207], [4.803, 8.29, 22.202], [-0.342, 7.26, 16.356], [7.186, 6.61, 15.895], [6.55, 7.143, 21.769], [2.839, 2.168, 16.336], [6.548, 5.888, 20.184], [6.433, 10.906, 18.104], [8.304, 9.73, 20.676], [-0.442, 1.891, 21.78], [8.636, 3.223, 14.52], [2.96, 7.542, 16.425], [6.658, 5.955, 17.912], [6.56, 3.363, 20.386], [8.299, 8.292, 22.201], [8.292, 10.482, 18.672], [1.259, 4.677, 18.576], [1.301, 9.73, 20.677], [3.051, 8.613, 20.39], [5.245, 2.541, 15.113], [-0.293, 4.684, 16.486], [1.302, 5.85, 22.15], [8.307, 3.043, 22.207], [9.844, 9.694, 16.873], [10.052, 7.144, 21.774], [8.356, 8.254, 16.384], [7.881, 8.885, 11.527], [3.069, 10.093, 16.251], [9.828, 0.862, 14.184], [5.302, 8.064, 14.56], [4.716, 8.649, 16.335], [7.24, 1.157, 13.971], [8.433, 9.09, 14.594], [6.037, 10.078, 13.14]]}, "run_times": ["melt and quench of 2 cells with the learned potential PET-MAD, 64 runs (153 atoms): 2,410 to 6,810 s each on 4 vCPUs (AMD EPYC, Intel Xeon).", "r²SCAN relaxation, 128 runs (153 atoms): 100 to 807 s each on 16 vCPUs (AMD EPYC, Intel Xeon).", "HSE06 single point, 4 runs (153 atoms): 536 to 932 s each on 16 vCPUs (AMD EPYC, Intel Xeon)."]}